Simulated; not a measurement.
{"formula": "HfTiN2", "space_group": "P4/mmm", "property": "lattice thermal conductivity", "of": {"temperature_K": 300}, "method": {"name": "the phonons' Boltzmann equation with three-phonon, four-phonon and isotope scattering but none by electrons, and wave-like tunnelling between branches, on forces from r²SCAN", "program": "The DFT code, phono3py 4.13 and FourPhonon 1.3, with our own scripts for the force constants", "known_error": "In our test on six metals, against the lattice's part in published calculations that have the electrons' scattering, three came within 15% and three were about 2 to 4 times too high, and four carbides and nitrides that we checked for their high values were 4 to 9 times too high."}, "notes": ["The conductivity is the ordered model's. Scattering by disorder is left out, so the disordered alloy's may be several times lower, above all where it mixes unlike masses.", "The conductivity is a mean over directions, for the perfect lattice as it is at 0 K, whether or not that survives to this temperature.", "The force constants were fitted to the forces in 96 randomly displaced supercells, without the long-range forces of Born charges, which need a gap.", "In r²SCAN the crystal has no gap, or one of under 0.1 eV. Heat that electrons carry, which is most of a good metal's, is left out, and so is their scattering of phonons. In our test, InAs, InSb and black phosphorus, whose calculated gaps are under 0.1 eV, came within 13% of their measured conductivities. Cu, TiC and θ-TaN came within 15% of the lattice's part in published calculations that have that scattering, but W was 4 times as high. Al was about 2 to 3.5 times as high as published even without it. TiN, HfN, TaC and NbC, which were checked for their high values, were 4 to 9 times as high as published lattice parts.", "The strongest bonds set the cubic forces' share, which says little of a loosely held atom.", "The carriers' medians are weighted by the heat that each mode carries, and that of the free path needn't be the product of the other two. These medians follow whichever modes still carry the heat, so more scattering can raise them.", "Branches are counted from the lowest at each wavevector.", "The phonons' mesh has 3,757 wavevectors, and a listed mode's share of the heat is that of all its equivalent wavevectors together. The modes nearest Γ also stand for the longer waves that the mesh misses, so their shares, and those of the lowest frequencies, depend on the mesh. The four-phonon rates are sampled at random, so the lifetime and share of a mode that is scattered mostly that way can be far off.", "The grains' walls are taken to scatter every phonon.", "The heat capacity and the diffusivity too are the vibrations' alone.", "The supercells' electrons are smeared by 0.2 eV, which weakens any anomaly that comes from the Fermi surface.", "Wavevectors q are in the reciprocal axes of the conventional cell.", "The values leave out spin–orbit coupling."], "caution": "Some of these results are doubtful; see the notes after them.", "values": {"conductivity_W_per_m_K": 32, "conductivity_by_axis_W_per_m_K": {"a": 37, "b": 37, "c": 22}, "isotopically_pure_conductivity_W_per_m_K": 35, "conductivity_in_100_nm_grains_W_per_m_K": 16, "lattice_thermal_diffusivity_mm2_per_s": 11, "isochoric_heat_capacity_MJ_per_m3_K": 3.02, "heat_carriers": {"median_free_path_nm": 87, "median_speed_km_per_s": 2.9, "median_lifetime_ps": 35, "percent_of_heat_capacity_that_carries_half_the_heat": 2.1}, "frequency_below_which_heat_is_carried_cm-1": {"50%": 120, "90%": 178}, "percent_of_heat_by_frequency_cm-1": {"0 to 50": 17, "50 to 100": 21, "100 to 150": 35, "150 to 200": 21, "200 to 250": 1, "250 to 300": 0, "300 to 350": 0, "350 to 400": 0, "400 to 450": 0, "over 450": 5}, "percent_of_heat_by_branch": {"1": 25, "2": 31, "3": 32, "4": 6, "5": 1, "6": 1, "7 to 12": 5}, "modes_that_carry_the_most_heat": [{"branch": 3, "at": "q = (1/17, 0, 0)", "equivalent_wavevectors": 4, "frequency_cm-1": 44, "speed_km_per_s": 6.9, "lifetime_ps": 100, "percent_of_heat": 3.1}, {"branch": 3, "at": "q = (1/17, 0, 1/13)", "equivalent_wavevectors": 8, "frequency_cm-1": 56, "speed_km_per_s": 6.5, "lifetime_ps": 64, "percent_of_heat": 2.7}, {"branch": 1, "at": "q = (1/17, 1/17, 1/13)", "equivalent_wavevectors": 8, "frequency_cm-1": 41, "speed_km_per_s": 3.8, "lifetime_ps": 190, "percent_of_heat": 2.5}, {"branch": 2, "at": "q = (1/17, 1/17, 0)", "equivalent_wavevectors": 4, "frequency_cm-1": 34, "speed_km_per_s": 3.8, "lifetime_ps": 310, "percent_of_heat": 2.5}, {"branch": 1, "at": "q = (1/17, 0, 0)", "equivalent_wavevectors": 4, "frequency_cm-1": 24, "speed_km_per_s": 3.8, "lifetime_ps": 250, "percent_of_heat": 2.2}, {"branch": 3, "at": "q = (2/17, 1/17, 2/13)", "equivalent_wavevectors": 16, "frequency_cm-1": 114, "speed_km_per_s": 4.7, "lifetime_ps": 40, "percent_of_heat": 1.3}, {"branch": 3, "at": "q = (3/17, 1/17, 1/13)", "equivalent_wavevectors": 16, "frequency_cm-1": 129, "speed_km_per_s": 4.3, "lifetime_ps": 46, "percent_of_heat": 1.2}, {"branch": 3, "at": "q = (2/17, 0, 1/13)", "equivalent_wavevectors": 8, "frequency_cm-1": 91, "speed_km_per_s": 6.0, "lifetime_ps": 40, "percent_of_heat": 1.2}], "heat_capacity_weighted_anharmonic_linewidth_percent_of_frequency": 1.7, "cubic_forces_at_classical_thermal_displacements_percent_of_harmonic": 13, "four_phonon_percent_of_heat_carrying_phonons_scattering": 15, "tunnelling_percent_of_conductivity": 0}, "structure": {"cell": {"a": 3.116, "c": 4.395}, "sites": [["Hf", "1a", 0, 0, 0], ["Ti", "1d", 0.5, 0.5, 0.5], ["N", "1b", 0, 0, 0.5], ["N", "1c", 0.5, 0.5, 0]], "relaxed_in": "r²SCAN", "starting_structure": "an ordered model of a disordered alloy, made by putting other elements into a structure from the Materials Project or the Crystallography Open Database and relaxing it with the learned potential PET-OMat"}, "ground_state": {"method": "r²SCAN", "program": "dft", "energy_above_hull_meV_per_atom": 46, "magnetic_order": "none"}, "notes_on_the_results": {"notes": ["Its phonons live so long that scattering by electrons, which is left out, may well dominate. So the conductivity may be several times too high, and fall too fast with temperature.", "The conductivity would be 25% higher without four-phonon scattering, and 1% lower in the relaxation-time approximation.", "Our own correction for the longest sound waves, which phono3py's mesh samples poorly, gives 7% of the conductivity.", "A separate calculation of its harmonic spectrum, by frozen waves, found no imaginary mode at its own wavevectors.", "The remaining notes are on the crystal's structure and ground state.", "Another structure of this formula, one from Alexandria in space group I4_1/amd, lies 6 meV per atom below the crystal."]}, "run_times": {"this_property": ["Drawing of randomly displaced supercells: 1 s on 4 vCPUs (Intel Xeon).", "r²SCAN single point, 100 runs: from 14 s (16 atoms, 6×6×6 k-mesh) to 56 s (32 atoms, 168 k-points) on 16 vCPUs, summing to 54 min.", "phono3py and FourPhonon, phonon Boltzmann transport with three-phonon scattering and randomly sampled four-phonon processes, after a fit of force constants to given forces (4 atoms, 3,757 three-phonon q-points): 2.3 min on 16 vCPUs (AMD EPYC).", "Together these used 15 vCPU-hours."]}}